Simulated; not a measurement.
{"formula": "RaNbF6", "space_group": "C2/m", "property": "relaxed structure and formation energy", "method": {"name": "r²SCAN", "program": "dft", "known_error": "On oxides and halides in our tests, it missed measured formation enthalpies by 0.07 eV per atom and volumes by 1% on average."}, "notes": ["A learned potential took the relaxation's first steps, and DFT finished it. No distortion of lower symmetry was looked for, except any that an order of spins or orbitals brings, so the crystal may be unstable against one.", "The values with spin–orbit coupling rest on a further run, with no atom moved and the spins started along c. All the others leave it out.", "The hull is built from a list of measured and predicted phases of these elements, in the same method. Most of those were relaxed by a learned potential and then loosely by DFT, which in a few left the potential's cell as it was.", "In our tests the cohesive energies of 22 transition metals missed by 0.4 eV per atom on average, and a compound carries its elements' errors in proportion.", "A label such as F1 counts that element's sites, in the structure's order.", "The formation energy is relative to bcc Ra, bcc Nb and F₂ molecules.", "Our list of phases has no other structure of this formula, so none was compared.", "Nearly all the compounds of Ra from which the hull is built are copies of like elements' compounds, so a missing competing phase is likelier than usual.", "Radium has no stable isotope, so this crystal is radioactive.", "r²SCAN can choose the wrong magnetic order, or give one to a crystal that really has none."], "caution": "Some of these results are doubtful; see the notes after them.", "structure": {"cell": {"a": 6.818, "b": 7.777, "c": 4.926, "beta": 100.96}, "sites": [["Ra", "2a", 0, 0, 0], ["Nb", "2d", 0, 0.5, 0.5], ["F", "4i", 0.2182, 0, 0.5647], ["F", "8j", 0.1023, 0.3198, 0.7721]], "relaxed_in": "r²SCAN", "before_relaxation": {"source": "a guess, made by putting other elements into another crystal's structure, with its cell estimated from like compounds, by learned potentials and a fit to DFT's volumes", "space_group": "C2/m", "cell": {"a": 6.788, "b": 7.65, "c": 4.964, "beta": 100.95}, "sites": [["Ra", "2a", 0, 0, 0], ["Nb", "2d", 0, 0.5, 0.5], ["F", "4i", 0.2202, 0, 0.5752], ["F", "8j", 0.1087, 0.3237, 0.7855]]}}, "values": {"formation_energy_eV_per_atom": -3.645, "energy_above_hull_meV_per_atom": 0, "cohesive_energy_eV_per_atom": 5.29, "band_gap_eV": 0.76, "gap_is_direct": false, "least_direct_gap_eV": 0.78, "density_g_per_cm3": 5.61, "volume_Å3_per_atom": 16.03, "magnetic_order": "ferromagnetic", "kind_of_order_is_decided_in_this_method": false, "net_moment_μB_per_formula_unit": 1.0, "formation_energy_with_spin_orbit_eV_per_atom": -3.643, "band_gap_with_spin_orbit_eV": 0.75, "dimensions_of_bonding": 3, "is_polar": false, "nearest_neighbours_Å": {"Nb–F": 1.97, "Ra–F": 2.83}, "neighbours": {"Ra": "12 F at 2.83 to 3.07 Å", "Nb": "6 F (4 at 1.97 and 2 at 2.01 Å) [NbF₆ octahedron, angles 83 to 97°]", "F1": "1 Nb at 2.01 Å and 2 Ra at 2.83 and 2.89 Å", "F2": "1 Nb at 1.97 Å and 2 Ra at 2.87 and 3.07 Å"}, "shortest_distances_of_other_pairs_Å": {"Ra–Nb": 3.81}, "lowest_mixture_of_other_formulas": [{"formula": "Ra2NbF8", "space_group": "Cm", "share_of_atoms": 0.529, "formation_energy_eV_per_atom": -3.738, "structure_is_by_analogy": true}, {"formula": "RaNb2F11", "space_group": "Ibam", "share_of_atoms": 0.404, "formation_energy_eV_per_atom": -3.502, "structure_is_by_analogy": true}, {"formula": "Nb2F5", "space_group": "Im-3m", "share_of_atoms": 0.067, "formation_energy_eV_per_atom": -3.022, "structure_is_from": "the Materials Project"}], "energy_above_that_mixture_meV_per_atom": -51}, "notes_on_the_results": {"notes": ["Another state ties with parallel spins, which are shown by convention.", "The lowest orders that were compared lie within 1 meV per magnetic atom of each other, so in this method the crystal would order only below about 10 K, if at all, unless other pairs of spins couple more strongly.", "Through its 12 F, Ra shares faces with 2 Nb, edges with 6 Ra, and corners with 6 Nb. Through its 6 F, Nb shares faces with 2 Ra, and corners with 6 Ra.", "The relaxed crystal is itself among the listed phases, one built by analogy with a form of BaNbF₆.", "The magnetic order is undecided, since the lowest states are too close to rank with confidence.", "The gap depends on the order: in r²SCAN and on the same k-points, another state, with opposed spins and no net moment, has a gap that is 0.07 eV wider.", "The band gap is indirect, from the zone-boundary point k = (1, 0, −0.5) to the zone-boundary point k = (0.5, 0.5, −0.5). Both edges of the gap belong to the majority spin. The least direct gap within one spin lies at the zone-boundary point k = (0.5, 0.5, −0.5). Here k is in the reciprocal axes of the conventional cell.", "Without a U, the gap in r²SCAN of a compound with moments on an open d shell can be several times too narrow."]}, "run_times": {"relaxation_and_ground_state": ["The learned potential PET-MAD, first guess at the structure, which DFT may not use (8 atoms): 13 s on 4 vCPUs (Intel Xeon).", "r²SCAN single point, 6 runs (8 atoms): from 17 s (150 k-points, light settings) to 41 s (75 k-points, spin-polarised) on 4 vCPUs (Intel Xeon), summing to 3.5 min.", "r²SCAN single point, 7 runs (spin-polarised): from 10 s (16 atoms, 80 k-points, light settings) to 40 s (16 atoms, 160 k-points) on 16 vCPUs (Intel Xeon), summing to 2.0 min.", "r²SCAN relaxation, 3 runs (8 atoms, spin-polarised): from 26 s (324 k-points, 2 steps) to 2.9 min (160 k-points, 14 steps) on 16 vCPUs (Intel Xeon), summing to 3.9 min.", "r²SCAN single point with band energies, 2 runs (8 atoms, 320 k-points, spin-polarised): 18 s (bands at 22 k-points) and 40 s (bands at 299 k-points) on 16 vCPUs.", "r²SCAN single point with band energies (8 atoms, 96 k-points, bands at 15 k-points, spin-polarised): 40 s on 4 vCPUs (Intel Xeon).", "r²SCAN+SOC single point with band energies (8 atoms, 96 k-points, bands at 15 k-points): 36 s on 16 vCPUs (Intel Xeon).", "Together these used 2.3 vCPU-hours."]}}